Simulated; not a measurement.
{"formula": "ScCo2SiB", "space_group": "I4mm", "property": "plasma frequency and Fermi velocity", "method": {"name": "r²SCAN", "program": "The DFT code and BoltzTraP2 26.3.1", "known_error": "In our tests on 28 metals, its plasma frequencies missed the measured ones by 13% in the median and were mostly too high, most of all in the magnets Fe and FeSn, at 1.7 and 2.6 times the measured."}, "notes": ["BoltzTraP2 interpolated the bands from 330 irreducible k-points. The sums over the Fermi surface are at 300 K, without spin–orbit coupling. The plasma frequency is Drude's, unscreened. All electrons are taken to have one mean free path λ, which isn't calculated. Correlations that make electrons heavier are left out.", "The remaining notes are on the crystal's structure and ground state.", "r²SCAN puts the magnetic metals Cr, Fe and Co too low in energy beside many of their compounds, so one that has been made can seem unstable, most of all where that element is among its competing phases."], "values": {"plasma_frequency_eV": 4.99, "rms_fermi_velocity_1e5_m_per_s": 5.57, "resistivity_times_mean_free_path_1e-16_ohm_m2": 11.2, "lowest_plasma_frequency_eV": 4.3, "highest_plasma_frequency_eV": 6.15, "resistivity_times_mean_free_path_along_best_axis_1e-16_ohm_m2": 7.77, "resistivity_times_mean_free_path_along_worst_axis_1e-16_ohm_m2": 14.4}, "structure": {"cell": {"a": 3.616, "c": 8.876}, "sites": [["Sc", "2a", 0, 0, 0], ["Co", "4b", 0, 0.5, 0.2306], ["Si", "2a", 0, 0, 0.3751], ["B", "2a", 0, 0, 0.6207]], "relaxed_in": "r²SCAN", "starting_structure": "a calculated one from the Open Quantum Materials Database"}, "ground_state": {"method": "r²SCAN", "program": "dft", "energy_above_hull_meV_per_atom": 22, "magnetic_order": "none"}, "notes_on_the_results": {"notes": ["The plasma frequency is 4.30 eV in the ab plane and 6.15 along c, with a root mean square of 4.99. On their own k-mesh, these sums have 0.36 states per eV and atom at the Fermi level.", "The resistivity times λ is 14.4 × 10⁻¹⁶ Ω m² in the ab plane and 7.77 along c, with a harmonic mean of 11.2."]}, "run_times": {"this_property": ["r²SCAN single point with band energies, 3 runs (5 atoms, 864 k-points): from 13 s (bands at 153 k-points) to 14 s (bands at 320 k-points) on 4 vCPUs (AMD EPYC), summing to 40 s.", "BoltzTraP2, band interpolation and Boltzmann transport, 2 runs (5 atoms, 5 bands): 6 s (153 irreducible k-points) and 7 s (330 irreducible k-points) on 4 vCPUs (AMD EPYC).", "Together these used 3.5 vCPU-minutes."]}}